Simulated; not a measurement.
{"step": "Ru(dmbd)* → Ru* + dmbd*", "abbreviations": {"dmbd": "2,3-dimethylbutadiene, C6H10"}, "face": "Ru(10-15)", "about": "Part of a network of reactions for the thermal atomic layer deposition of Ru on itself. The slab was cut from the crystal at rev-vdW-DF2's lattice (a = 2.711, c = 4.276 Å), and is 7.2 Å thick, with its lowest 50% of atoms held. It has narrow (0001) terraces, between steps of both close-packed sorts. In rev-vdW-DF2's tests of this slab with Cl, CO and an adatom, a finer k-mesh than the energies' moved an energy of adsorption by up to 0.01 eV (0.6%), a wider cell (where the site was the same) by 0.01 eV (0.6%), and more held layers by 0.13 eV (7.0%), where the percentages are of those energies' mean size.", "method": "Plane-wave PAW DFT in our DFT code. rev-vdW-DF2 made the structures and vibrations, from starts that learned potentials proposed, and r²SCAN+rVV10, optB88-vdW and RPBE are single points on those structures. optB88-vdW is close kin to rev-vdW-DF2, so their agreement shows little, and RPBE has no dispersion, so it binds large fragments too weakly. A star marks what is adsorbed. Each fragment is alone in its cell on a clean face, where a film that grows is crowded and rough. Energies are electronic, with no zero-point energy unless they say so. The slab is Ru80, with its lowest 40 atoms held, in a cell of 1.35 nm² by 25 Å, with a dipole correction. Its k-mesh is 2×2 shifted for structures and 3×3 for energies, which are extrapolated from a Gaussian smearing of 0.2 eV. Each energy had a search for lower electronic states. rev-vdW-DF2's also tested for a magnet, and the other methods have spin only where it found one. Wavenumbers are with the slab held still, so by the reduced mass the stretch of a bond to one of its atoms is too low, by up to about half where that atom is much the lighter. Reactants and products are each at their lowest found, and apart, from runs that aren't among those timed here. Atoms count as bonded within 1.22 times the sum of their covalent radii plus 0.1 Å, and hollows of different stacking aren't told apart.", "search": "The learned potential PET-MAD began 32 scans, and refined the lowest, which it also tried at 24 other places. Another learned potential climbed from 32 copies of the lowest tops. DFT tried 3 of the lowest paths, and a lower one may exist. Moves between sites and conformers are taken to be faster than the step. One calculator jumped between all these structures, which is the likely cause of any warning on its trajectory's energy.", "known_errors": ["Against 15 barriers of small molecules on Ru, Rh, Ir and NiAl, derived from measurements (three are those of functionals that match molecular beams, one of them RPBE), the mean absolute error was 0.41 eV (46% of the mean size) in rev-vdW-DF2, 0.50 (55%) in r²SCAN+rVV10, 0.35 (39%) in optB88-vdW and 0.16 (18%) in RPBE. On average rev-vdW-DF2 put the 7 from the gas 0.56 eV (77%) too low, the 5 splittings on the surface 0.29 eV (31%) too low and the 3 recombinations 0.28 eV (22%) too high. In rev-vdW-DF2, 29 differences between them of over 0.2 eV (0.87 on average) were 58% off, and 86% had the right sign. So rev-vdW-DF2 missed our pass mark (0.2 eV and 25%, with differences under 50% off and 85% right in sign). RPBE met it. Trends between faces are barely tested. No measured case had a halogen, a precursor or a large ligand, or was on Mo or a silicide.", "In all 26 whole reactions that were checked against tabulated enthalpies (of metal halides, carbonyls and RuO₄), all four methods put the way from the gaseous precursor to the film too far uphill, by a mean 1.6 to 1.9 eV a molecule (47% to 57% of the mean size). Their spread doesn't show this error, and how it's shared among the steps is unknown.", "A random 162 steps were searched again on PET-MAD alone, about three times as hard and from another seed. In rev-vdW-DF2 its top was over 0.1 eV lower (about 14% of a typical barrier) in 24, and that much higher in 11. Only 10 of the lower ones were converged saddles that lead to the products, and those were at most 0.5 eV lower.", "As a test of the program alone, VASP made r²SCAN+rVV10 single points on the same structures for 1099 steps of smaller fragments without spin. Its barriers differed from our DFT code's by a mean 0.004 eV (0.6% of their mean size), and by at most 0.03."], "outcome": "The top is a saddle that was converged on DFT's forces, with a negative curvature along its mode. DFT relaxations from its two sides gave the structures before and after it. Those could stop at 0.05 eV/Å, so either may be a shelf and no true minimum.", "top_above_the_reactants_eV": {"rev-vdW-DF2": 0.39, "r²SCAN+rVV10": 0.43, "optB88-vdW": 0.37, "RPBE": 0.38, "range": "0.06 eV, 15% of their mean size (0.06 eV without RPBE)"}, "reaction_energy_eV": {"rev-vdW-DF2": -0.19, "r²SCAN+rVV10": -0.15, "optB88-vdW": -0.23, "RPBE": -0.29, "range": "0.14 eV, 65% of their mean size (0.08 eV without RPBE)", "signs": "agree"}, "rates": {"about": "By transition-state theory, at kT/h over the highest in free energy of the top and the two sides, with no tunnelling, diffusion or count of equivalent paths. Where two fragments meet, a constant is per site, and is to be multiplied by both coverages. The adsorbate's atoms vibrate harmonically on a rigid slab, with imaginary modes and those under 50 cm⁻¹ raised to that, which understates the entropy of what is loosely bound.", "°C": [200, 300, 400], "forward": {"rev-vdW-DF2_zero_point_change_to_the_top_eV": 0.0, "rev-vdW-DF2_prefactor_over_the_top_at_300_°C_per_s": "5.2e+12", "log10_rate_constant_per_s": {"rev-vdW-DF2": [8.5, 9.3, 9.8], "r²SCAN+rVV10": [8.1, 9.0, 9.5], "optB88-vdW": [8.8, 9.5, 10.0], "RPBE": [8.7, 9.4, 9.9], "range": [0.7, 0.5, 0.5], "range_without_RPBE": [0.7, 0.5, 0.5]}}, "backward": {"rev-vdW-DF2_zero_point_change_to_the_top_eV": -0.03, "rev-vdW-DF2_prefactor_over_the_top_at_300_°C_per_s": "2.3e+12", "log10_rate_constant_per_s": {"rev-vdW-DF2": [6.5, 7.5, 8.3], "r²SCAN+rVV10": [6.5, 7.5, 8.3], "optB88-vdW": [6.3, 7.4, 8.1], "RPBE": [5.6, 6.8, 7.6], "range": [0.9, 0.7, 0.7], "range_without_RPBE": [0.2, 0.1, 0.2]}}}, "in_rev-vdW-DF2": {"apart": {"Ru(dmbd)*": "Ru to 5 Ru; C to 1 Ru; C to 2 Ru", "Ru*": "Ru to 5 Ru", "dmbd*": "C to 1 Ru (×3); C to 2 Ru"}, "along_the_path": {"before": {"eV_against_the_top_on_the_structures_mesh": -0.18, "parting_Ru1–C11_Å": 2.17, "bonded": "Ru to 5 Ru; C to 1 Ru (×4)"}, "top": {"eV_against_the_top_on_the_structures_mesh": 0.0, "parting_Ru1–C11_Å": 2.27, "bonded": "Ru to 5 Ru; C to 1 Ru (×4)"}, "after": {"eV_against_the_top_on_the_structures_mesh": -0.43, "parting_Ru1–C11_Å": 2.89, "bonded": "Ru to 5 Ru; C to 2 Ru; C to 1 Ru (×3)"}}, "at_the_top": {"bonds_to_the_slab_Å": {"Ru1–Ru(s)": [2.44, 2.5, 2.58, 2.59, 2.63], "C2–Ru(s)": [2.14], "C5–Ru(s)": [2.49], "C10–Ru(s)": [2.24], "C11–Ru(s)": [2.45]}, "own_bonds_Å": {"C2–C5": 1.46, "C5–C6": 1.52, "C5–C10": 1.45, "Ru1–C11": 2.27, "C10–C11": 1.46, "C10–C14": 1.52}, "bader_charge_e": -0.33, "bader_charges_e": {"Ru1": 0.08, "C2": -0.18, "C5": -0.09, "C6": 0.03, "C10": -0.09, "C11": -0.26, "C14": 0.01}, "work_function_eV": {"clean": 4.87, "with_it": 4.24}, "d_band_centre_of_the_bonded_atoms_when_clean_eV": -1.43, "largest_move_of_a_slab_atom_Å": 0.2, "wavenumbers_cm-1": "81i 63 80 134 141 169 182 197 201 231 272 301 333 397 431 448 461 507 549 642 688 850 865 901 952 973 984 1002 1004 1143 1188 1264 1347 1354 1356 1381 1402 1412 1427 1437 1441 2789 2889 2903 2942 2976 2984 2999 3013 3033 3068", "structure_Å": "Ru1 0.00 0.00 0.51; C2 2.75 -3.96 2.06; H3 1.81 -4.43 2.37; H4 3.64 -4.47 2.45; C5 2.83 -2.51 2.05; C6 4.15 -1.90 2.48; H7 4.29 -0.86 2.13; H8 4.99 -2.49 2.10; H9 4.20 -1.90 3.58; C10 1.61 -1.73 2.07; C11 1.59 -0.27 2.12; H12 0.71 0.17 2.65; H13 2.49 0.29 2.37; C14 0.30 -2.43 2.34; H15 -0.57 -1.75 2.24; H16 0.11 -3.28 1.66; H17 0.29 -2.82 3.38; Ru(s) -0.18 1.36 -1.51; Ru(s) 0.15 -1.49 -1.50; Ru(s) -2.28 -0.31 -0.67; Ru(s) 2.01 1.51 -0.12; Ru(s) 2.25 -1.26 -0.02; Ru(s) 2.77 -3.89 -0.08"}}, "run_times": ["a search for a fragment's poses with the learned potential PET-MAD (97 atoms): 993 s on 16 vCPUs (AMD EPYC).", "a search for a step's saddles with the learned potential PET-MAD (97 atoms): 1,784 s on 16 vCPUs (Intel Xeon).", "rev-vdW-DF2 search for a saddle and its ends in our DFT code, with the learned potential PET-MAD choosing the steps, 2 runs (97 atoms): 1,619 to 2,271 s each on 16 vCPUs (AMD EPYC, Intel Xeon).", "rev-vdW-DF2 relaxation of a slab in our DFT code (80 atoms): 45 s on 16 vCPUs (AMD EPYC).", "rev-vdW-DF2 single point on a slab in our DFT code, with a search for lower electronic states, 3 runs (80 to 97 atoms): 31 to 870 s each on 16 vCPUs (AMD EPYC, Intel Xeon).", "r²SCAN+rVV10 single point on a slab in our DFT code, with a search for lower electronic states, 2 runs (80 to 97 atoms): 170 to 238 s each on 16 vCPUs (AMD EPYC).", "optB88-vdW single point on a slab in our DFT code, with a search for lower electronic states, 2 runs (80 to 97 atoms): 45 to 159 s each on 16 vCPUs (AMD EPYC, Intel Xeon).", "RPBE single point on a slab in our DFT code, with a search for lower electronic states, 2 runs (80 to 97 atoms): 39 to 64 s each on 16 vCPUs (AMD EPYC, Intel Xeon).", "searches for saddles and their ends with a learned potential, and not DFT (97 atoms): 29 s on one shared H100.", "rev-vdW-DF2 force constants of an adsorbate by finite differences in our DFT code, 3 runs (97 atoms): 1,029 to 1,922 s each on 16 vCPUs (Intel Xeon)."]}